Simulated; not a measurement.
{"formula": "Cr3Ni13", "space_group": "Amm2", "property": "orbital make-up of the electronic states", "method": {"name": "r²SCAN, with Löwdin's projections of the states", "program": "our DFT code", "known_error": "In our tests on 61 crystals, our DFT code and VASP agreed within 0.05 eV on a centre and 1 point on a share nine times in ten, but another choice of orbitals often changes a share by 10 to 60% of itself, and typically moves a centre by 0.1 eV, or by 0.3 for an early metal's d and 0.7 for a metal's p."}, "notes": ["Our DFT code projects the states on free atoms' orbitals, made orthogonal by Löwdin's method, and our own script averages over energy, so counts and shares are approximate.", "A shell's centre is the mean energy of the middle 80% of its filled states, over all its element's atoms, and its marks are the means around their 10% and 90% points. Its count includes its share of the bonds, so a formally empty shell has one too.", "Energies are from the Fermi level, and states are counted down to −12 eV, or −17 for Cr 3d. A shell may have gaps between its marks, so its centre is a mean and needn't be a level. Weight in a distant band can pull a mark far out, and the centre too.", "Densities of states are of both spins, and are converged to about 5%, except beside narrow peaks and in dips. Those at the Fermi level are averaged over about 0.1 eV, so beside a steep edge they take in its tail.", "The rest of the states lies in shells that aren't named, such as most elements' outer s, or in no orbital, as between the atoms. Most metals' empty p shells aren't projected on, so their neighbours' counts and shares take in part of that weight.", "The remaining notes are on the crystal's structure and ground state.", "r²SCAN puts the magnetic metals Cr, Fe and Co too low in energy beside many of their compounds, so one that has been made can seem unstable, most of all where that element is among its competing phases.", "r²SCAN can give a metal moments that are too large, or that the real one lacks, and can choose the wrong order."], "caution": "The crystal's structure or ground state is in some doubt; see the notes after the results.", "values": {"filled_shells": {"Cr 3d": {"electrons_per_atom": 5.1, "centre_eV": -2.31, "lower_mark_eV": -4.6, "upper_mark_eV": -0.4}, "Ni 3d": {"electrons_per_atom": 8.8, "centre_eV": -2.23, "lower_mark_eV": -4.1, "upper_mark_eV": -0.7}}, "states_at_the_fermi_level_per_eV_per_atom": 1.1, "mean_states_per_eV_per_atom_in_ranges_from_the_fermi_level": {"−1.5 to 0 eV": 1.79, "−0.3 to 0 eV": 1.24, "0 to 0.3 eV": 1.06, "0 to 1.5 eV": 0.67}, "shares_at_the_fermi_level_percent": {"Ni 3d": 77, "Cr 3d": 16, "the rest": 7}, "states_at_the_fermi_level_per_eV_per_atom_of_its_element": {"Cr 3d": 0.94, "Ni 3d": 1.05}}, "structure": {"cell": {"a": 7.026, "b": 7.097, "c": 7.033}, "sites": [["Cr", "2a", 0, 0, 0], ["Cr", "4c", 0.2512, 0, 0.2538], ["Ni", "2a", 0, 0, 0.5064], ["Ni", "2b", 0.5, 0, 0.002], ["Ni", "2b", 0.5, 0, 0.506], ["Ni", "4c", 0.2531, 0, 0.7515], ["Ni", "4d", 0, 0.2532, 0.2541], ["Ni", "4e", 0.5, 0.2526, 0.2531], ["Ni", "8f", 0.2521, 0.2519, 0.0027]], "relaxed_in": "r²SCAN", "starting_structure": "a calculated one from the Alexandria database"}, "ground_state": {"method": "r²SCAN", "program": "our DFT code", "energy_above_hull_meV_per_atom": 45, "magnetic_order": "ferrimagnetic"}, "notes_on_the_results": {"notes": ["Within 1.5 eV of the Fermi level the density of states, per eV and atom and averaged over about 0.1 eV, is highest (2.47) at the lower end of that range. Within 1.5 eV of the Fermi level it is lowest (0.40) at +1.20 eV.", "The remaining notes are on the crystal's structure and ground state.", "A non-collinear magnetic order, of which none was calculated, is likely to be lower.", "In its magnetic order, a distortion shifts atoms by up to 0.02 Å, which is averaged out in the structure that is given."]}, "run_times": {"this_property": ["Our DFT code, r²SCAN single point with density of states (32 atoms, 147 k-points, 845-point k-mesh for the density of states, spin-polarised): 43 min on 16 vCPUs (Intel Xeon)."]}}